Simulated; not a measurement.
{"formula": "Rb3Sb2Br9", "space_group": "P-3m1", "property": "the gap and the moments in a hybrid functional", "method": {"name": "a hybrid functional, starting from the crystal as relaxed in r²SCAN+rVV10", "program": "dft", "settings": {"hybrid": "B3LYP"}, "run_in": "B3LYP", "as_run": ["The DFT code calculated the crystal as relaxed in r²SCAN+rVV10, with no atom moved, in B3LYP, which has 20% exact exchange at every range, with parameters fitted to molecules."], "in_general": "Bands and any moments are made self-consistent in the hybrid from the ground state's magnetic order, with atoms held and without spin–orbit coupling. The less a crystal screens, the more exact exchange it needs. In our tests against 125 nonmagnetic solids' measured gaps, HSE06 was mostly nearer where PBE0 gave under 5 eV, which averaged 0.5 too wide. PBE0 was nearer above. Beyond 6.5 eV both fell short. The DFT code gives the levels and the moments, and our own scripts find the band edges among them."}, "notes": ["The DFT code calculated the crystal as relaxed in r²SCAN+rVV10, with no atom moved, in B3LYP, which has 20% exact exchange at every range, with parameters fitted to molecules."], "structure": {"cell": {"a": 7.736, "c": 9.597}, "sites": [["Rb", "1a", 0, 0, 0], ["Rb", "2d", "1/3", "2/3", 0.3329], ["Sb", "2d", "1/3", "2/3", 0.8072], ["Br", "3e", 0.5, 0, 0], ["Br", "6i", 0.1658, 0.8342, 0.6582]], "relaxed_in": "r²SCAN+rVV10", "starting_structure": "a calculated one from the Materials Project"}, "values": {"band_gap_by_B3LYP_in_eV": 2.8}, "notes_on_the_results": {"notes": ["Band gap (B3LYP): 2.80 eV, direct, at Γ. r²SCAN+rVV10's own gap is 1.97 eV, and direct."]}, "run_times": {"this_calculation": ["B3LYP single point with band energies (14 atoms, 18 k-points, bands at 2 k-points): 15 s on 16 vCPUs (AMD EPYC)."]}}